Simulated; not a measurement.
{"step": "Al(CH3)2Cl* → Al(CH3)Cl* + CH3*", "face": "Cu(111)", "about": "Part of a network of reactions for the thermal atomic layer deposition of Cu on itself. The slab was cut from the crystal at rev-vdW-DF2's lattice (a = 3.608 Å), and is 6.2 Å thick, with its lowest 50% of atoms held. In rev-vdW-DF2's tests of this slab with Cl, CO and an adatom, a finer k-mesh than the energies' moved an energy of adsorption by up to 0.02 eV (1.4%), a wider cell (where the site was the same) by 0.03 eV (2.2%), and more held layers by 0.04 eV (3.0%), where the percentages are of those energies' mean size.", "method": "Plane-wave PAW DFT in our DFT code. rev-vdW-DF2 made the structures and vibrations, from starts that learned potentials proposed, and r²SCAN+rVV10, optB88-vdW and RPBE are single points on those structures. optB88-vdW is close kin to rev-vdW-DF2, so their agreement shows little, and RPBE has no dispersion, so it binds large fragments too weakly. A star marks what is adsorbed. Each fragment is alone in its cell on a clean face, where a film that grows is crowded and rough. Energies are electronic, with no zero-point energy unless they say so. The slab is Cu64, with its lowest 32 atoms held, in a cell of 0.90 nm² by 22.5 Å, with a dipole correction. Its k-mesh is 2×2 shifted for structures and 4×4 shifted for energies, which are extrapolated from a Gaussian smearing of 0.2 eV. Each energy had a search for lower electronic states. rev-vdW-DF2's also tested for a magnet, and the other methods have spin only where it found one. Wavenumbers are with the slab held still, so by the reduced mass the stretch of a bond to one of its atoms is too low, by up to about half where that atom is much the lighter. Reactants and products are each at their lowest found, and apart, from runs that aren't among those timed here. For a metal complex that any cycle doses, a whole silane, H2, O2, O3 and N2O, that is only among the forms in which it lands from the gas. Free molecules and solids were relaxed in rev-vdW-DF2 too, in cells and meshes of their own, and each method has one cutoff for them and the slab. Atoms count as bonded within 1.22 times the sum of their covalent radii plus 0.1 Å, and hollows of different stacking aren't told apart.", "search": "The learned potential PET-MAD began 18 scans and 40 guesses with the bonds half made, and refined the lowest, which it also tried at 24 other places. Another learned potential climbed from 32 copies of the lowest tops. DFT tried 3 of the lowest paths, and a lower one may exist. Moves between sites and conformers are taken to be faster than the step. One calculator jumped between all these structures, which is the likely cause of any warning on its trajectory's energy.", "known_errors": ["Against 15 barriers of small molecules on Ru, Rh, Ir and NiAl, derived from measurements (three are those of functionals that match molecular beams, one of them RPBE), the mean absolute error was 0.41 eV (46% of the mean size) in rev-vdW-DF2, 0.50 (55%) in r²SCAN+rVV10, 0.35 (39%) in optB88-vdW and 0.16 (18%) in RPBE. On average rev-vdW-DF2 put the 7 from the gas 0.56 eV (77%) too low, the 5 splittings on the surface 0.29 eV (31%) too low and the 3 recombinations 0.28 eV (22%) too high. In rev-vdW-DF2, 29 differences between them of over 0.2 eV (0.87 on average) were 58% off, and 86% had the right sign. So rev-vdW-DF2 missed our pass mark (0.2 eV and 25%, with differences under 50% off and 85% right in sign). RPBE met it. Trends between faces are barely tested. No measured case had a halogen, a precursor or a large ligand, or was on Mo or a silicide.", "In all 26 whole reactions that were checked against tabulated enthalpies (of metal halides, carbonyls and RuO₄), all four methods put the way from the gaseous precursor to the film too far uphill, by a mean 1.6 to 1.9 eV a molecule (47% to 57% of the mean size). Their spread doesn't show this error, and how it's shared among the steps is unknown.", "A random 162 steps were searched again on PET-MAD alone, about three times as hard and from another seed. In rev-vdW-DF2 its top was over 0.1 eV lower (about 14% of a typical barrier) in 24, and that much higher in 11. Only 10 of the lower ones were converged saddles that lead to the products, and those were at most 0.5 eV lower.", "As a test of the program alone, VASP made r²SCAN+rVV10 single points on the same structures for 1099 steps of smaller fragments without spin. Its barriers differed from our DFT code's by a mean 0.004 eV (0.6% of their mean size), and by at most 0.03."], "outcome": "The top is a saddle that was converged on DFT's forces, with a negative curvature along its mode. DFT relaxations from its two sides gave the structures before and after it. Those could stop at 0.05 eV/Å, so either may be a shelf and no true minimum.", "top_above_the_reactants_eV": {"rev-vdW-DF2": 0.48, "r²SCAN+rVV10": 0.45, "optB88-vdW": 0.55, "RPBE": 0.53, "range": "0.10 eV, 20% of their mean size (0.10 eV without RPBE)"}, "top_above_the_free_molecule_eV": {"rev-vdW-DF2": -0.54, "r²SCAN+rVV10": -0.91, "optB88-vdW": -0.54, "RPBE": 0.53, "range": "1.44 eV, 229% of their mean size (0.37 eV without RPBE)", "signs": "differ, but only by RPBE's"}, "reaction_energy_eV": {"rev-vdW-DF2": 0.29, "r²SCAN+rVV10": 0.19, "optB88-vdW": 0.39, "RPBE": 0.35, "range": "0.20 eV, 66% of their mean size (0.20 eV without RPBE)", "signs": "agree"}, "rates": {"about": "By transition-state theory, at kT/h over the highest in free energy of the top and the two sides, with no tunnelling, diffusion or count of equivalent paths. Where two fragments meet, a constant is per site, and is to be multiplied by both coverages. The adsorbate's atoms vibrate harmonically on a rigid slab, with imaginary modes and those under 50 cm⁻¹ raised to that, which understates the entropy of what is loosely bound.", "°C": [200, 300, 400], "forward": {"rev-vdW-DF2_zero_point_change_to_the_top_eV": -0.03, "rev-vdW-DF2_prefactor_over_the_top_at_300_°C_per_s": "5.1e+12", "log10_rate_constant_per_s": {"rev-vdW-DF2": [7.8, 8.7, 9.3], "r²SCAN+rVV10": [8.2, 9.0, 9.6], "optB88-vdW": [7.1, 8.1, 8.8], "RPBE": [7.4, 8.3, 9.0], "range": [1.1, 0.9, 0.8], "range_without_RPBE": [1.1, 0.9, 0.8]}}, "backward": {"rev-vdW-DF2_zero_point_change_to_the_top_eV": 0.0, "rev-vdW-DF2_prefactor_over_the_top_at_300_°C_per_s": "4.4e+12", "log10_rate_constant_per_s": {"rev-vdW-DF2": [10.5, 10.9, 11.2], "r²SCAN+rVV10": [9.8, 10.3, 10.7], "optB88-vdW": [10.9, 11.2, 11.5], "RPBE": [10.8, 11.1, 11.3], "range": [1.1, 0.9, 0.8], "range_without_RPBE": [1.1, 0.9, 0.8]}}, "from_the_gas": {"about": "Of an ideal gas that is trapped at every collision, and then either leaves or takes this step, on 15 sites a nm².", "collisions_per_site_and_s_at_10_Pa": [8400.0, 7600.0, 7000.0], "log10_chance_per_collision": {"rev-vdW-DF2": [0.0, -0.2, -0.5], "r²SCAN+rVV10": [0.0, 0.0, 0.0], "optB88-vdW": [0.0, -0.2, -0.6], "RPBE": [-10.3, -9.2, -8.4], "range": [10.3, 9.2, 8.4], "range_without_RPBE": [0.0, 0.2, 0.6]}}}, "in_rev-vdW-DF2": {"apart": {"Al(CH3)2Cl*": "Al to 3 Cu; Cl to 1 Cu", "Al(CH3)Cl*": "Al to 3 Cu; Cl to 1 Cu", "CH3*": "C to 3 Cu"}, "along_the_path": {"before": {"eV_against_the_top_on_the_structures_mesh": -0.47, "parting_Al1–C6_Å": 1.98, "bonded": "Al to 3 Cu; Cl to 1 Cu"}, "top": {"eV_against_the_top_on_the_structures_mesh": 0.0, "parting_Al1–C6_Å": 3.21, "bonded": "Al to 3 Cu; C to 2 Cu"}, "after": {"eV_against_the_top_on_the_structures_mesh": -0.21, "parting_Al1–C6_Å": 5.02, "bonded": "Al to 3 Cu; C to 3 Cu; Cl to 1 Cu"}}, "at_the_top": {"bonds_to_the_slab_Å": {"Al1–Cu(s)": [2.39, 2.62, 2.76], "C6–Cu(s)": [2.12, 2.23]}, "own_bonds_Å": {"Al1–C2": 1.96, "Al1–Cl10": 2.2}, "bader_charge_e": 0.16, "bader_charges_e": {"Al1": 1.92, "C2": -0.71, "C6": -0.35, "Cl10": -0.77}, "work_function_eV": {"clean": 5.02, "with_it": 4.83}, "d_band_centre_of_the_bonded_atoms_when_clean_eV": -2.44, "largest_move_of_a_slab_atom_Å": 0.23, "wavenumbers_cm-1": "28i 36 47 63 71 72 107 127 148 218 221 334 399 543 612 617 627 669 1156 1159 1352 1386 1394 1401 2793 2930 2946 3005 3009 3024", "structure_Å": "Al1 0.00 0.00 2.10; C2 -1.20 0.29 3.62; H3 -2.16 0.72 3.30; H4 -0.73 0.96 4.36; H5 -1.40 -0.67 4.12; C6 0.94 3.07 1.94; H7 1.39 4.08 2.10; H8 -0.02 3.12 2.48; H9 1.62 2.38 2.45; Cl10 2.03 -0.51 2.79; Cu(s) 1.56 -0.23 0.01; Cu(s) 0.29 2.00 0.22; Cu(s) -1.00 -0.22 -0.06; Cu(s) 1.53 4.16 0.09"}}, "run_times": ["a search for a fragment's poses with the learned potential PET-MAD (74 atoms): 824 s on 16 vCPUs (AMD EPYC).", "a search for a step's saddles with the learned potential PET-MAD (74 atoms): 1,046 s on 16 vCPUs (Intel Xeon).", "rev-vdW-DF2 search for a saddle and its ends in our DFT code, with the learned potential PET-MAD choosing the steps, 2 runs (74 atoms): 572 to 1,024 s each on 16 vCPUs (AMD EPYC, Intel Xeon).", "rev-vdW-DF2 relaxation of a slab in our DFT code (64 atoms): 33 s on 16 vCPUs (AMD EPYC).", "rev-vdW-DF2 single point on a slab in our DFT code, with a search for lower electronic states, 3 runs (64 to 74 atoms): 61 to 636 s each on 16 vCPUs (AMD EPYC, Intel Xeon).", "r²SCAN+rVV10 single point on a slab in our DFT code, with a search for lower electronic states, 2 runs (64 to 74 atoms): 156 to 218 s each on 16 vCPUs (AMD EPYC).", "optB88-vdW single point on a slab in our DFT code, with a search for lower electronic states, 2 runs (64 to 74 atoms): 51 to 67 s each on 16 vCPUs (AMD EPYC).", "RPBE single point on a slab in our DFT code, with a search for lower electronic states, 2 runs (64 to 74 atoms): 42 to 113 s each on 16 vCPUs (AMD EPYC, Intel Xeon).", "searches for saddles and their ends with a learned potential, and not DFT (74 atoms): 18 s on one shared H100.", "rev-vdW-DF2 force constants of an adsorbate by finite differences in our DFT code, 2 runs (74 atoms): 834 to 1,358 s each on 16 vCPUs (Intel Xeon)."]}